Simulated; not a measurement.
{"formula": "CaMg2Ga2", "space_group": "I4/mmm", "property": "Bader charges", "method": {"name": "r²SCAN, with Bader's analysis of the density", "program": "our DFT code", "known_error": "In our tests on over 100 crystals, our DFT code's and VASP's mean charges of an element differed by 0.01 e in the median, and by about 0.3 e at most, in perchlorates, where our DFT code's match a calculation with all the electrons."}, "notes": ["A Bader charge is not an oxidation state: in a salt it's usually smaller, and in an alloy it also counts how the atoms share the space.", "Our own script averages the atoms' charges, and gives any maximum of the density on a bond between two like atoms of a non-metal or metalloid to those atoms.", "Electrons between the atoms, as in an electride, count as an atom's unless the density has a maximum there."], "structure": {"cell": {"a": 4.357, "c": 11.86}, "sites": [["Ca", "2a", 0, 0, 0], ["Mg", "4d", 0, 0.5, 0.25], ["Ga", "4e", 0, 0, 0.3969]], "relaxed_in": "r²SCAN", "starting_structure": "a calculated one from the Alexandria database"}, "values": {"mean_charges_e": {"Ca": 1.39, "Mg": 1.38, "Ga": -2.08}, "mean_basin_volumes_Å3": {"Ca": 15.8, "Mg": 8.4, "Ga": 40.0}}, "ground_state": {"method": "r²SCAN", "program": "our DFT code", "energy_above_hull_meV_per_atom": 0, "magnetic_order": "none"}, "run_times": {"this_property": ["Our DFT code, r²SCAN single point with Bader charges (5 atoms, 864 k-points): 12 s on 4 vCPUs (AMD EPYC)."]}}